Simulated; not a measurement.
{"formula": "Ni3Rh2Ir2", "space_group": "C2/m", "property": "orbital make-up of the electronic states", "method": {"name": "r²SCAN, with Löwdin's projections of the states", "program": "our DFT code", "known_error": "In our tests on 61 crystals, our DFT code and VASP agreed within 0.05 eV on a centre and 1 point on a share nine times in ten, but another choice of orbitals often changes a share by 10 to 60% of itself, and typically moves a centre by 0.1 eV, or by 0.3 for an early metal's d and 0.7 for a metal's p."}, "notes": ["Our DFT code projects the states on free atoms' orbitals, made orthogonal by Löwdin's method, and our own script averages over energy, so counts and shares are approximate.", "A shell's centre is the mean energy of the middle 80% of its filled states, over all its element's atoms, and its marks are the means around their 10% and 90% points. Its count includes its share of the bonds, so a formally empty shell has one too.", "Energies are from the Fermi level, and states are counted down to −12 eV. A shell may have gaps between its marks, so its centre is a mean and needn't be a level. Weight in a distant band can pull a mark far out, and the centre too.", "Densities of states are of both spins, and are converged to about 5%, except beside narrow peaks and in dips. Those at the Fermi level are averaged over about 0.1 eV, so beside a steep edge they take in its tail.", "The rest of the states lies in shells that aren't named, such as most elements' outer s, or in no orbital, as between the atoms. Most metals' empty p shells aren't projected on, so their neighbours' counts and shares take in part of that weight.", "These states are calculated without spin–orbit coupling, which would split Ir 5d.", "The remaining notes are on the crystal's structure and ground state.", "r²SCAN can give a metal moments that are too large, or that the real one lacks, and can choose the wrong order."], "structure": {"cell": {"a": 8.321, "b": 3.66, "c": 5.845, "beta": 97.16}, "sites": [["Ni", "2a", 0, 0, 0], ["Ni", "4i", 0.1444, 0, 0.431], ["Rh", "4i", 0.4305, 0, 0.2855], ["Ir", "4i", 0.2845, 0, 0.8495]], "relaxed_in": "r²SCAN", "starting_structure": "a calculated one from the Alexandria database"}, "values": {"filled_shells": {"Ni 3d": {"electrons_per_atom": 8.7, "centre_eV": -2.09, "lower_mark_eV": -4.3, "upper_mark_eV": -0.6}, "Rh 4d": {"electrons_per_atom": 8.2, "centre_eV": -3.32, "lower_mark_eV": -5.8, "upper_mark_eV": -0.7}, "Ir 5d": {"electrons_per_atom": 7.9, "centre_eV": -3.77, "lower_mark_eV": -6.1, "upper_mark_eV": -0.8}}, "states_at_the_fermi_level_per_eV_per_atom": 1.1, "mean_states_per_eV_per_atom_in_ranges_from_the_fermi_level": {"−1.5 to 0 eV": 1.51, "−0.3 to 0 eV": 1.18, "0 to 0.3 eV": 1.23, "0 to 1.5 eV": 0.87}, "shares_at_the_fermi_level_percent": {"Ni 3d": 41, "Ir 5d": 28, "Rh 4d": 26, "the rest": 5}, "states_at_the_fermi_level_per_eV_per_atom_of_its_element": {"Ni 3d": 1.05, "Rh 4d": 1.02, "Ir 5d": 1.08}}, "ground_state": {"method": "r²SCAN", "program": "our DFT code", "energy_above_hull_meV_per_atom": 36, "magnetic_order": "ferromagnetic"}, "notes_on_the_results": {"notes": ["Within 1.5 eV of the Fermi level the density of states, per eV and atom and averaged over about 0.1 eV, is highest (1.89) at −1.10 eV. Within 1.5 eV of the Fermi level it is lowest (0.28) at the upper end of that range."]}, "run_times": {"this_property": ["Our DFT code, r²SCAN single point with density of states (7 atoms, 726 k-points, 4,800-point k-mesh for the density of states, spin-polarised): 88 s on 16 vCPUs (AMD EPYC)."]}}